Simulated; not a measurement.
{"formula": "SnS2", "space_group": "P6_3mc", "property": "band gap", "method": {"name": "HSE06, without phonons or spin–orbit coupling, but for the values that name the coupling", "program": "dft", "known_error": "In our tests on 150 semiconductors to which it gave 1 to 4 eV, HSE06 missed the measured gap by 0.3 eV on average, and was up to about 1 eV too narrow in ionic ones."}, "notes": ["HSE06's band edges were sought on its k-mesh, at points where the ground state's bands lie at or near their edges, and where its own levels pointed to a narrower gap. So a place that symmetry doesn't fix is usually taken from those bands, and is only rough.", "The change that spin–orbit coupling makes to the gap is from HSE06 made self-consistent with it.", "Coordinates of k are in the reciprocal axes of the conventional cell."], "structure": {"cell": {"a": 3.661, "c": 11.942}, "sites": [["Sn", "2b", "1/3", "2/3", 0], ["S", "2a", 0, 0, 0.1227], ["S", "2b", "1/3", "2/3", 0.3774]], "relaxed_in": "r²SCAN+rVV10", "starting_structure": "a calculated one from the Materials Project"}, "values": {"band_gap_eV": 2.15, "gap_type": "indirect", "valence_top_at": "near k = (0.11, 0.11, 0)", "conduction_bottom_at": "M", "least_direct_gap_eV": 2.39, "least_direct_gap_at": "M", "band_gap_with_spin_orbit_eV": 2.15, "least_direct_gap_with_spin_orbit_eV": 2.39}, "measured": ["Measured: band gap 2.22 eV (4-layer polytype, optical absorption).", "Measured on SnS2 (P-3m1): smallest direct gap 2.88 eV (optical measurement)."], "ground_state": {"method": "r²SCAN+rVV10", "program": "dft", "energy_above_hull_meV_per_atom": 0, "band_gap_eV": 1.56, "band_gap_with_spin_orbit_eV": 1.56, "magnetic_order": "none"}, "run_times": {"this_property": ["HSE06 single point with band energies, 2 runs (6 atoms): 14 s (50 k-points, bands at 2 k-points) and 34 s (98 k-points, bands at 4 k-points) on 16 vCPUs (AMD EPYC).", "HSE06+SOC single point with band energies (6 atoms, 50 k-points, bands at 2 k-points): 64 s on 16 vCPUs (AMD EPYC).", "Together these used 30 vCPU-minutes."]}}